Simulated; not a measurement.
{"formula": "CeMnO4", "space_group": "I-4m2", "property": "band gap", "method": {"name": "HSE06, without phonons or spin–orbit coupling", "program": "dft", "known_error": "In our tests on 44 magnetic insulators of 3d metals, HSE06 missed the measured gap, mostly an edge of absorption, by 0.7 eV on average, and was usually too wide."}, "notes": ["HSE06 can hold up moments and open a false gap in a compound that is really a metal, as many with one d electron or a mixed valence are.", "Coordinates of k are in the reciprocal axes of the conventional cell.", "The remaining notes are on the crystal's structure and ground state.", "r²SCAN+U can choose the wrong magnetic order, or give one to a crystal that really has none."], "caution": "The crystal's structure or ground state is in some doubt; see the notes after the results.", "values": {"band_gap_eV": 0.18, "gap_type": "direct", "valence_top_at": "zone-boundary point k = (0, 0, 1)", "conduction_bottom_at": "zone-boundary point k = (0, 0, 1)", "least_direct_gap_eV": 0.18, "sizes_of_the_largest_moments_within_atomic_spheres_μB": {"Mn": 2.76, "O": 0.1}}, "structure": {"cell": {"a": 3.996, "c": 10.615}, "sites": [["Ce", "2a", 0, 0, 0], ["Mn", "2c", 0, 0.5, 0.25], ["O", "4e", 0, 0, 0.2198], ["O", "4f", 0, 0.5, 0.075]], "relaxed_in": "r²SCAN+U (U = 1 eV on Ce and 1.7 eV on Mn)", "starting_structure": "a calculated one from the Alexandria database"}, "ground_state": {"method": "r²SCAN+U", "program": "dft", "energy_above_hull_meV_per_atom": 312, "band_gap_eV": 0.0, "magnetic_order": "ferromagnetic", "kind_of_order_is_decided_in_this_method": false}, "notes_on_the_results": {"notes": ["Both edges belong to the majority spin.", "The remaining notes are on the crystal's structure and ground state.", "The magnetic order is undecided, since the lowest states are too close to rank with confidence.", "The crystal comes out as a metal with its U, which suits insulators: a U favours moments, and an order of charges or orbitals that would open a gap can be missed."]}, "run_times": {"this_property": ["HSE06 single point with band energies, 5 runs (6 atoms, 243 k-points, spin-polarised): from 82 s (bands at 3 k-points) to 3.0 min (bands at 11 k-points) on 16 vCPUs, summing to 11 min.", "PBEsol+U single point, 2 runs (6 atoms, 32 k-points, spin-polarised): 6 s each on 4 vCPUs (Intel Xeon).", "PBEsol+U search for the lowest filling of the orbitals (6 atoms, 32 k-points, spin-polarised, light settings): 5 s on 4 vCPUs (Intel Xeon).", "Together these used 2.9 vCPU-hours."]}}